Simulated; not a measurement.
{"stack_from_the_bottom_up": "Ru(0001) | Al3-terminated Al2Ca(111)", "subject": "The electrical resistance and the adhesion of a clean, sharp join of two conductors, as at the floor of a via in a chip's wiring.", "series": ["Sharp joins with Ru(0001) (what changes is the other conductor, and with it the match of the lattices)", "Sharp joins with Al3-terminated Al2Ca(111) (what changes is the other conductor, and with it the match of the lattices)"], "method": {"structure": "Plane-wave PAW r²SCAN in our DFT code, at 0 K, with a smooth cutoff centred on 450 eV and no spin–orbit coupling. The slab has 35 atoms and 26 Å², with vacuum beyond it and a dipole correction. Its crystals share one plane lattice, at which each bulk was relaxed along the normal. Each lead's outer planes keep that bulk's spacing, and the upper ones move as one block. The rest was relaxed with 28 k-points in the plane and 0.2 eV of Gaussian smearing, without spin.", "search": "The learned potentials PET-MAD-XS and PET-MAD proposed forms, in 360 relaxations and short anneals. Those varied each crystal's translation and twin, and the number of each lead's atoms at its face (by whole formula units), which come from or go to its bulk. 2 of 2 independent searches ended within 0.01 J/m² of PET-MAD's lowest. r²SCAN relaxed 3 forms, and the lowest that kept both leads' crystals whole is given. The faces, their terminations and orientation, and the repeat were chosen, and not searched. The interfaces were kept sharp, so mixing and reaction weren't tried.", "resistance": "Landauer transmission at zero bias between two semi-infinite perfect crystals, from plane-wave PAW DFT in our DFT code, in r²SCAN, PBEsol and LAK (the meta-GGA of Lebeda, Aschebrock and Kümmel), all on one structure. The junction's potential comes from a slab of 70 atoms, with about 15 Å or more of each crystal, k-points that span 38 Å or more, a Gaussian smearing of 0.1 eV and no search for lower electronic states. Each crystal's potential comes from a bulk run of its own. The plane waves fade out smoothly around 450 eV in r²SCAN, 360 eV in PBEsol and 570 eV in LAK. The conductance per area, G, is averaged over the electrons' energies at 300 K, with the atoms at rest, and is summed over 202 inequivalent k-points in r²SCAN, on a fixed mesh of 20×20. With G₁ and G₂ the perfect crystals' ballistic conductances, the specific resistance is 1/G − (1/G₁ + 1/G₂)/2, a formula that takes the arriving electrons' directions to be randomised. 1 fΩ m² is 10⁻¹⁵ Ω m².", "adhesion": "The work of adhesion parts two materials. A bare lead is left with a perfect, pure face, for which any atoms come from or go to its bulk. Each half keeps the stack's plane lattice, and was shaken and relaxed by r²SCAN, with no search for reconstructions. The energies are single points with 66 k-points and 0.15 eV of smearing, extrapolated to none, each with a search for lower electronic states, which tries other magnetic orders in r²SCAN only. PBEsol and RPBE use r²SCAN's structures, scaled evenly to their own mean volume of the two leads."}, "checks_and_errors": {"resistance": "This method missed its lab check. On sharp joins of 27 pairs of elemental metals, the main method differed from the resistances measured in cold, mostly sputtered multilayers by a factor of 1.8 on average, with 16 too high, and several off by over threefold. A magnet counted by a quarter of the sum of its two spins' resistances. Without the 4 pairs that mix most in those samples the mean factor was 1.6. Where two pairs' measurements differ by over 75%, it ordered them rightly 83% of the time. Through a layer of h-BN it was many orders of magnitude under the one measurement, whose transferred sheet may not have been in clean contact. We found no usable measurement for a conducting liner, a residue or a compound's join. As a second code, SIESTA with TBtrans repeated 88 of our smaller junctions in PBEsol, on the same structures and by the same formula. Of those, 53 had a liner or residue, and 81 were drawn at random. It gave no result on 2 more. It hadn't finished 2 more. Our DFT code's whole resistance differed from SIESTA's by a median 1.9%, and by at most 17%.", "adhesion": "Works of adhesion missed our lab check, on 12 similar pairs, nearly all with Cu. Clean cells at 0 K differed from the measurements, most of which were made hot, by 99% of their size on average (10 too high).", "our_tests_of_these_stacks": "In 12 stacks, longer leads with refined k-points moved the resistance by under 4%, but by 9% through graphene. In eight, denser k-points moved the work by under 1%. Relaxing 4 Å more of each lead moved the work by up to 3%, and the resistance by up to 4% in six joins and by 5, 9 and 21% through three crystalline films. In 12 joins drawn at random, a search of twice the effort from another seed found a form over 0.01 J/m² lower once, by 0.02 J/m². Another orientation can change both values far more. ", "limits": "A real join is often rough, mixed or contaminated. A small repeat has no widely spaced misfit dislocations, and fixes the crystals' orientation and strain."}, "layers_in_r²SCAN": {"lower Ru": {"crystal": "hcp", "surface_cells": 4, "principal_strains_in_the_plane_percent": [2.2, 2.2], "strain_along_the_normal_percent": -1.2}, "upper Al2Ca": {"crystal": "C15", "surface_cells": 1, "principal_strains_in_the_plane_percent": [-2.1, -2.1], "strain_along_the_normal_percent": 1.1, "least_angle_between_its_closest_rows_and_those_of_the_crystal_below_deg": 0}, "atoms_added_to_the_lower_and_the_upper_lead's_perfect_face": [0, 0]}, "resistance": {"by_method": {"r²SCAN": {"specific_resistance_fOhm_m2": 1.99, "conductance_per_fOhm_m2": 0.321, "perfect_crystal's_ballistic_conductance_per_fOhm_m2": {"lower Ru": 1.67, "upper Al2Ca": 0.609}, "percent_of_channels_reflected": {"lower Ru": 80.7, "upper Al2Ca": 47.3}, "percent_that_must_reflect_for_want_of_a_channel_at_the_same_wavevector_of_this_cell": {"lower Ru": 63.0, "upper Al2Ca": 0.0}, "change_in_the_resistance_on_every_other_k_point_percent": 0.4}, "PBEsol": {"specific_resistance_fOhm_m2": 1.95, "conductance_per_fOhm_m2": 0.3278, "perfect_crystal's_ballistic_conductance_per_fOhm_m2": {"lower Ru": 1.66, "upper Al2Ca": 0.629}, "percent_of_channels_reflected": {"lower Ru": 80.2, "upper Al2Ca": 47.9}, "percent_that_must_reflect_for_want_of_a_channel_at_the_same_wavevector_of_this_cell": {"lower Ru": 62.0, "upper Al2Ca": 0.0}, "change_in_the_resistance_on_every_other_k_point_percent": 0.2}, "LAK": {"specific_resistance_fOhm_m2": 1.98, "conductance_per_fOhm_m2": 0.3224, "perfect_crystal's_ballistic_conductance_per_fOhm_m2": {"lower Ru": 1.67, "upper Al2Ca": 0.61}, "percent_of_channels_reflected": {"lower Ru": 80.7, "upper Al2Ca": 47.1}, "percent_that_must_reflect_for_want_of_a_channel_at_the_same_wavevector_of_this_cell": {"lower Ru": 64.0, "upper Al2Ca": 1.0}, "change_in_the_resistance_on_every_other_k_point_percent": 0.7}}, "range_across_methods_as_percent_of_their_mean": 2.1, "what_it_adds_to_a_via_of_10_by_10_nm_in_r²SCAN_ohm": 19.9, "specific_resistance_if_the_join_scattered_every_electron_at_random_from_r²SCAN's_leads_fOhm_m2": 1.12}, "adhesion": {"lower Ru | upper Al2Ca": {"work_of_adhesion_J_m2": {"r²SCAN": 4.44, "PBEsol": 4.56, "RPBE": 3.77}, "work_functions_of_the_parted_faces_in_r²SCAN_eV": {"lower half": 4.86, "upper half": 4.34}}}, "with_copper_for_comparison": {"Cu(111) | Ru(0001)": {"specific_resistance_fOhm_m2": {"r²SCAN": 1.05, "PBEsol": 1.06, "LAK": 1.04}, "work_of_adhesion_J_m2": {"r²SCAN": 3.33, "PBEsol": 3.56, "RPBE": 2.57}}, "Cu(111) | Al3-terminated Al2Ca(111)": {"specific_resistance_fOhm_m2": {"r²SCAN": 0.969, "PBEsol": 0.907, "LAK": 1.0}, "work_of_adhesion_J_m2": {"r²SCAN": 2.53, "PBEsol": 2.66, "RPBE": 1.96}}}, "bonds_and_charges_in_r²SCAN": {"lower Ru | upper Al2Ca": {"spacing_of_the_two_first_layers_A": 1.98, "their_ranges_of_heights_A": [0.0, 0.0], "pairs_of_the_two_materials": {"Ru-Al": {"shortest_A": 2.55, "within_3.19_A": {"per_nm2": 34.0, "mean_A": 2.55}}, "Ru-Ca": {"shortest_A": 3.83}}, "atoms_at_the_interface": {"lower Ru": {"Ru": {"atoms": 4, "mean_bader_charge_e": -0.88}}, "upper Al2Ca": {"Al": {"atoms": 3, "mean_bader_charge_e": 0.82}}}}, "the leads' deeper relaxed planes": {"lower Ru": {"Ru": {"atoms": 8, "mean_bader_charge_e": 0.01}}, "upper Al2Ca": {"Ca": {"atoms": 2, "mean_bader_charge_e": 1.27}, "Al": {"atoms": 4, "mean_bader_charge_e": -0.61}}}, "net_bader_charge_e_per_nm2": {"lower Ru": -13.1, "upper Al2Ca": 13.1}}, "structure": {"about": "The relaxed slab. Its first 8 atoms and its next 6 are perfect crystal, which the lower and the upper lead continue.", "cell_A": [[5.5266, 0.0, 0.0], [-2.7633, 4.7862, 0.0], [0.0, 0.0, 33.0]], "atoms_A": [["Ru", 0.0, 0.0, 8.606], ["Ru", -1.382, 2.393, 8.606], ["Ru", 2.763, 0.0, 8.606], ["Ru", 1.382, 2.393, 8.606], ["Ru", -1.382, 3.988, 6.5], ["Ru", 0.0, 1.595, 6.5], ["Ru", 1.382, 3.988, 6.5], ["Ru", 2.763, 1.595, 6.5], ["Ca", 4.143, 0.797, 23.223], ["Al", 1.379, 2.392, 23.806], ["Ca", -1.384, 3.987, 24.388], ["Al", -0.002, 1.594, 26.136], ["Al", 2.761, 1.594, 26.136], ["Al", 1.379, 3.987, 26.136], ["Ru", -1.381, 3.991, 14.888], ["Ru", 0.034, 1.617, 14.893], ["Ru", 1.383, 3.954, 14.891], ["Ru", 2.731, 1.618, 14.893], ["Ru", 5.514, 0.011, 12.824], ["Ru", 4.147, 2.378, 12.824], ["Ru", 2.779, 0.011, 12.824], ["Ru", 1.382, 2.395, 12.786], ["Ru", -1.381, 3.991, 10.726], ["Ru", -0.002, 1.596, 10.707], ["Ru", 1.383, 3.996, 10.707], ["Ru", 2.769, 1.597, 10.707], ["Al", 2.779, 0.009, 16.874], ["Al", 5.512, 0.01, 16.877], ["Al", 4.146, 2.377, 16.876], ["Ca", 1.381, 2.395, 18.394], ["Al", -1.382, 3.987, 19.129], ["Ca", 4.147, 0.796, 19.752], ["Al", 2.762, 3.19, 21.462], ["Al", -0.001, 3.188, 21.466], ["Al", 1.379, 0.796, 21.47]]}, "run_times": ["r²SCAN relaxation of a bulk crystal, in our DFT code (2 atoms): 7 s on 8 vCPUs (AMD EPYC).", "r²SCAN relaxation of a bulk crystal, in our DFT code (6 atoms): 6 s on 16 vCPUs (AMD EPYC).", "r²SCAN relaxation of the bulk crystals on their common plane lattice, in our DFT code (6 atoms): 16 s on 16 vCPUs (AMD EPYC).", "search for the stack's forms with the learned potentials PET-MAD-XS and PET-MAD, 2 runs (35 atoms): 175 to 269 s each on 16 vCPUs (AMD EPYC, Intel Xeon).", "r²SCAN relaxation of the stack, in our DFT code, 3 runs (35 atoms): 47 to 84 s each on 16 vCPUs (AMD EPYC, Intel Xeon).", "r²SCAN single point, in our DFT code, 3 runs (15 to 35 atoms): 83 to 431 s each on 16 vCPUs (AMD EPYC, Intel Xeon).", "r²SCAN relaxation of one of the parted halves, in our DFT code, 2 runs (15 to 20 atoms): 23 to 45 s each on 16 vCPUs (Intel Xeon).", "PBEsol relaxation of a bulk crystal, in our DFT code (2 atoms): 10 s on 8 vCPUs (AMD EPYC).", "PBEsol relaxation of a bulk crystal, in our DFT code (6 atoms): 12 s on 16 vCPUs (Intel Xeon).", "PBEsol single point, in our DFT code, 3 runs (15 to 35 atoms): 26 to 170 s each on 16 vCPUs (AMD EPYC).", "RPBE relaxation of a bulk crystal, in our DFT code (2 atoms): 7 s on 8 vCPUs (AMD EPYC).", "RPBE relaxation of a bulk crystal, in our DFT code (6 atoms): 23 s on 16 vCPUs (Intel Xeon).", "RPBE single point, in our DFT code, 3 runs (15 to 35 atoms): 27 to 659 s each on 16 vCPUs (AMD EPYC, Intel Xeon).", "r²SCAN transmission in our DFT code (70 atoms): 525 s on 16 vCPUs (Intel Xeon).", "PBEsol transmission in our DFT code (70 atoms): 487 s on 16 vCPUs (Intel Xeon).", "LAK transmission in our DFT code (70 atoms): 653 s on 16 vCPUs (AMD EPYC)."]}